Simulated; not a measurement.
{"formula": "BaWO4", "space_group": "Cmcm", "property": "orbital make-up of the electronic states", "method": {"name": "r²SCAN, with Löwdin's projections of the states", "program": "our DFT code", "known_error": "In our tests on 61 crystals, our DFT code and VASP agreed within 0.05 eV on a centre and 1 point on a share nine times in ten, but another choice of orbitals often changes a share by 10 to 60% of itself, and typically moves a centre by 0.1 eV, or by 0.3 for an early metal's d and 0.7 for a metal's p."}, "notes": ["Our DFT code projects the states on free atoms' orbitals, made orthogonal by Löwdin's method, and our own script averages over energy, so counts and shares are approximate.", "A shell's centre is the mean energy of the middle 80% of its filled states, over all its element's atoms, and its marks are the means around their 10% and 90% points. Its count includes its share of the bonds, so a formally empty shell has one too.", "What a shell has below the lowest energy that is counted, as in the 2s bands of N, O and F, is left out, so its count can be short.", "Energies are from the valence-band top, and states are counted down to −12 eV, or −17 for Ba 5p. A shell may have gaps between its marks, so its centre is a mean and needn't be a level. Weight in a distant band can pull a mark far out, and the centre too.", "The shares of the highest filled and the lowest empty state are means over any states that are degenerate with them. Those within 0.3 eV can differ, since a flatter band nearby can outweigh that state.", "The rest of the states lies in shells that aren't named, such as most elements' outer s, or in no orbital, as between the atoms. Most metals' empty p shells aren't projected on, so their neighbours' counts and shares take in part of that weight.", "The empty d shell of Ba is projected on for the shares, and not for the counts.", "The d shell of Ba is wide enough to take in part of the neighbours' states, so its weight in the filled states can be too high.", "These states are calculated without spin–orbit coupling, which would split Ba 5p and W 5d.", "The remaining notes are on the crystal's structure and ground state.", "The gap in r²SCAN is typically 20 to 30% too narrow, by our tests."], "values": {"filled_shells": {"Ba 5p": {"electrons_per_atom": 5.9, "centre_eV": -10.26, "lower_mark_eV": -10.5, "upper_mark_eV": -8.8}, "W 5d": {"electrons_per_atom": 3.1, "centre_eV": -4.14, "lower_mark_eV": -5.6, "upper_mark_eV": -2.7}, "O 2p": {"electrons_per_atom": 5.0, "centre_eV": -2.28, "lower_mark_eV": -5.0, "upper_mark_eV": -0.5}}, "shares_within_0.3_eV_of_the_valence_band_top_percent": {"O 2p": 97, "Ba 5d": 1, "the rest": 1}, "shares_within_0.3_eV_of_the_conduction_band_bottom_percent": {"W 5d": 70, "O 2p": 26, "Ba 5d": 2, "the rest": 2}, "shares_of_the_highest_filled_state_percent": {"O 2p": 99, "the rest": 1}, "shares_of_the_lowest_empty_state_percent": {"W 5d": 74, "O 2p": 23, "Ba 5d": 1, "the rest": 1}}, "structure": {"cell": {"a": 3.955, "b": 14.457, "c": 5.939}, "sites": [["Ba", "4c", 0, 0.3605, 0.25], ["W", "4c", 0, 0.0953, 0.25], ["O", "4a", 0, 0, 0], ["O", "4c", 0, 0.5821, 0.25], ["O", "8f", 0, 0.1815, 0.0312]], "relaxed_in": "r²SCAN", "starting_structure": "a calculated one from the Materials Project"}, "ground_state": {"method": "r²SCAN", "program": "our DFT code", "energy_above_hull_meV_per_atom": 109, "magnetic_order": "none"}, "notes_on_the_results": {"notes": ["The highest energy at which Ba 5p holds most of the states is −9.91 eV, and the next band begins 3.55 eV above that.", "The remaining notes are on the crystal's structure and ground state.", "The crystal lies 109 meV per atom above another structure of this formula, one from the Materials Project in space group I4_1/a."]}, "run_times": {"this_property": ["Our DFT code, r²SCAN single point with density of states, 2 runs (12 atoms, 245 k-points, 2,250-point k-mesh for the density of states): 24 s each on 16 vCPUs (AMD EPYC).", "Of these, the runs added for the analysis of the shells (methods run: r²SCAN) used 6.4 vCPU-minutes.", "Of these, the runs added for the analysis of the band edges (methods run: r²SCAN) used 6.4 vCPU-minutes.", "A calculation may also rest on runs that weren't added for it."]}}